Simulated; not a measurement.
{"formula": "MgPd3P2", "space_group": "C2/m", "property": "relaxed structure and formation energy", "method": {"name": "r²SCAN", "program": "dft", "known_error": "On compounds other than oxides and halides in our tests, it missed measured formation enthalpies by 0.06 eV per atom and volumes by 1.6% on average. Its competing phases and elements may have used any of our builds. Put on one zero, their energies agreed within 0.13 meV per atom in nine of ten, but about one magnetic run in fifty ended in another state."}, "notes": ["A learned potential took the relaxation's first steps, and DFT finished it. No distortion of lower symmetry was looked for, except any that an order of spins or orbitals brings, so the crystal may be unstable against one.", "The hull is built from a list of measured and predicted phases of these elements, in the same method. Most of those were relaxed by a learned potential and then loosely by DFT, which in a few left the potential's cell as it was.", "In our tests the cohesive energies of 22 transition metals missed by 0.4 eV per atom on average, and a compound carries its elements' errors in proportion.", "The states at the Fermi level are averaged over about 0.1 eV.", "A label such as Mg1 counts that element's sites, in the structure's order.", "The formation energy is relative to hcp Mg, fcc Pd (ferromagnetic in r²SCAN, unlike the real metal; the moments lower that metal by about 10 meV per Pd atom) and black P (measured enthalpies usually start from red P or else from white P, which lies higher).", "Our list of phases has no other structure of this formula, so none was compared."], "structure": {"cell": {"a": 16.537, "b": 3.702, "c": 9.793, "beta": 109.18}, "sites": [["Mg", "2a", 0, 0, 0], ["Mg", "4i", 0.1487, 0, 0.6882], ["Pd", "2d", 0, 0.5, 0.5], ["Pd", "4i", 0.0454, 0, 0.3117], ["Pd", "4i", 0.2327, 0, 0.3823], ["Pd", "4i", 0.3183, 0, 0.0499], ["Pd", "4i", 0.3798, 0, 0.8203], ["P", "4i", 0.1996, 0, 0.131], ["P", "4i", 0.367, 0, 0.5512], ["P", "4i", 0.4522, 0, 0.2283]], "relaxed_in": "r²SCAN", "before_relaxation": {"source": "a calculated one from the Alexandria database", "space_group": "C2/m", "cell": {"a": 16.634, "b": 3.728, "c": 9.859, "beta": 109.03}, "sites": [["Mg", "2a", 0, 0, 0], ["Mg", "4i", 0.1486, 0, 0.6875], ["Pd", "2d", 0, 0.5, 0.5], ["Pd", "4i", 0.0447, 0, 0.3127], ["Pd", "4i", 0.2325, 0, 0.382], ["Pd", "4i", 0.3182, 0, 0.0497], ["Pd", "4i", 0.3811, 0, 0.8209], ["P", "4i", 0.1986, 0, 0.1298], ["P", "4i", 0.3667, 0, 0.5529], ["P", "4i", 0.452, 0, 0.228]]}}, "values": {"formation_energy_eV_per_atom": -0.551, "energy_above_hull_meV_per_atom": 79, "cohesive_energy_eV_per_atom": 4.01, "band_gap_eV": 0.0, "states_at_fermi_level_per_eV_per_atom": 0.28, "unenhanced_sommerfeld_coefficient_mJ_per_K2_per_mol_of_atoms": 0.65, "density_g_per_cm3": 7.13, "volume_Å3_per_atom": 15.73, "magnetic_order": "none", "dimensions_of_bonding": 3, "is_polar": false, "nearest_neighbours_Å": {"Pd–P": 2.29, "Mg–P": 2.79, "Mg–Pd": 2.86}, "neighbours": {"Mg1": "6 Pd (4 at 2.86 and 2 at 2.89 Å) and 6 P (2 at 3.12 and 4 at 3.20 Å)", "Mg2": "6 P (2 at 2.79, 2 at 2.93 and 2 at 3.15 Å) and 7 Pd at 2.94 to 3.21 Å [MgP₆ trigonal prism]", "Pd1": "4 P (2 at 2.41 and 2 at 2.51 Å) and 4 Pd at 2.88 Å", "Pd2": "4 P (2 at 2.38 and 2 at 2.46 Å), 5 Pd (2 at 2.77, 2 at 2.88 and 1 at 2.94 Å) and 1 Mg at 2.89 Å", "Pd3": "4 P (1 at 2.29, 1 at 2.34 and 2 at 2.70 Å, the nearest two 127° apart), 5 Pd (2 at 2.86, 2 at 2.90 and 1 at 2.94 Å) and 2 Mg at 2.94 Å", "Pd4": "4 P (1 at 2.33, 1 at 2.35 and 2 at 2.51 Å) and 3 Pd (1 at 2.76 and 2 at 2.83 Å) [PdP₄ tetrahedron, angles 95 to 116°]", "Pd5": "4 P (2 at 2.41, 1 at 2.57 and 1 at 2.97 Å), 5 Pd (1 at 2.76, 2 at 2.77 and 2 at 2.90 Å) and 2 Mg at 2.86 Å", "P1": "6 Pd at 2.34 to 2.51 Å and 3 Mg (1 at 3.12 and 2 at 3.15 Å)", "P2": "7 Pd at 2.29 to 2.70 Å and 2 Mg at 2.93 Å", "P3": "5 Pd (4 at 2.33 to 2.51 and 1 at 2.97 Å) and 4 Mg (2 at 2.79 and 2 at 3.20 Å)"}, "shortest_distances_of_other_pairs_Å": {"Mg–Mg": 3.7}, "lowest_mixture_of_other_formulas": [{"formula": "Mg2Pd5P2", "space_group": "P4/mmm", "share_of_atoms": 0.75, "formation_energy_eV_per_atom": -0.674, "structure_is_by_analogy": true}, {"formula": "PdP2", "space_group": "C2/c", "share_of_atoms": 0.25, "formation_energy_eV_per_atom": -0.497, "structure_is_from": "the Materials Project"}], "energy_above_that_mixture_meV_per_atom": 79}, "notes_on_the_results": {"notes": ["Through its 6 P, Mg1 shares edges with 4 Mg and 10 Pd, and corners with 8 Mg (Mg–P–Mg 140 to 154°) and 12 Pd. Through its 6 P, Mg2 shares faces with 2 Mg, edges with 1 Mg and 11 Pd, and corners with 4 Mg (Mg–P–Mg 140 to 154°) and 14 Pd. Through its 4 P, each Pd shares edges with 3 to 5 Mg and 3 to 7 Pd, and corners with 3 to 6 Mg and 6 to 13 Pd (Pd–P–Pd 87 to 140°).", "No lower state came from starting with parallel spins.", "Its electrons could fill whole bands, but these overlap the next by at least 1.45 eV."]}, "run_times": {"relaxation_and_ground_state": ["The learned potential PET-MAD, first guess at the structure, which DFT may not use (18 atoms): 13 s on 4 vCPUs (AMD EPYC).", "r²SCAN single point (18 atoms, 36 k-points, spin-polarised): 35 s on 4 vCPUs (Intel Xeon).", "r²SCAN single point, 4 runs (18 atoms): from 10 s (120 k-points, light settings) to 25 s (375 k-points) on 16 vCPUs (Intel Xeon), summing to 80 s.", "r²SCAN relaxation (18 atoms, 144 k-points, 8 steps): 49 s on 16 vCPUs (Intel Xeon).", "r²SCAN single point with band energies (18 atoms, 180 k-points, bands at 268 k-points): 37 s on 16 vCPUs (Intel Xeon).", "Together these used 47 vCPU-minutes."]}}